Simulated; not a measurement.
{"formula": "Ti5Nb5Sn6", "space_group": "Amm2", "property": "plasma frequency and Fermi velocity", "method": {"name": "r²SCAN", "program": "The DFT code and BoltzTraP2 26.3.1", "known_error": "In our tests on 28 metals, its plasma frequencies missed the measured ones by 13% in the median and were mostly too high, most of all in the magnets Fe and FeSn, at 1.7 and 2.6 times the measured."}, "notes": ["BoltzTraP2 interpolated the bands from 784 irreducible k-points. The sums over the Fermi surface are at 300 K, without spin–orbit coupling. The plasma frequency is Drude's, unscreened. All electrons are taken to have one mean free path λ, which isn't calculated. Correlations that make electrons heavier are left out."], "values": {"plasma_frequency_eV": 2.28, "rms_fermi_velocity_1e5_m_per_s": 2.66, "resistivity_times_mean_free_path_1e-16_ohm_m2": 27.4, "lowest_plasma_frequency_eV": 1.23, "highest_plasma_frequency_eV": 3.51, "resistivity_times_mean_free_path_along_best_axis_1e-16_ohm_m2": 12.4, "resistivity_times_mean_free_path_along_worst_axis_1e-16_ohm_m2": 80.7}, "structure": {"cell": {"a": 5.353, "b": 14.087, "c": 8.116}, "sites": [["Ti", "2a", 0, 0, 0], ["Ti", "8f", 0.2456, 0.1677, 0.2529], ["Nb", "2b", 0.5, 0, 0.5513], ["Nb", "4d", 0, 0.1271, 0.6223], ["Nb", "4e", 0.5, 0.1022, 0.852], ["Sn", "2a", 0, 0, 0.3576], ["Sn", "2b", 0.5, 0, 0.158], ["Sn", "4d", 0, 0.192, 0.9467], ["Sn", "4e", 0.5, 0.2046, 0.547]], "relaxed_in": "r²SCAN", "starting_structure": "a calculated one from the Alexandria database"}, "ground_state": {"method": "r²SCAN", "program": "dft", "energy_above_hull_meV_per_atom": 54, "magnetic_order": "none"}, "notes_on_the_results": {"notes": ["The plasma frequency is 3.51 eV along a, 1.34 along b and 1.23 along c, with a root mean square of 2.28. On their own k-mesh, these sums have 0.54 states per eV and atom at the Fermi level.", "The resistivity times λ is 12.4 × 10⁻¹⁶ Ω m² along a, 61.2 along b and 80.7 along c, with a harmonic mean of 27.4."]}, "run_times": {"this_property": ["r²SCAN single point with band energies, 7 runs (16 atoms, 150 k-points): from 13 s (bands at 54 k-points) to 67 s (bands at 784 k-points) on 16 vCPUs (AMD EPYC), summing to 5.3 min.", "BoltzTraP2, band interpolation and Boltzmann transport, 4 runs (16 atoms, 8 bands): from 3 s (115 irreducible k-points) to 6 s (784 irreducible k-points) on 4 vCPUs (AMD EPYC), summing to 16 s.", "Together these used 87 vCPU-minutes."]}}